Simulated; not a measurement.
{"material": "ZnO with Na on 4.17% of the cation sites and compensating vacancies on 2.08% of the O sites, stress-free", "series": ["ZnO with 2n Na on cation sites and n anion vacancies, in a cell of 48 formula units, stress-free: the number n changes"], "method": "Plane-wave PAW DFT in our DFT code, with static nuclei, in a neutral periodic cell of 48 formula units, Zn46Na2O47. Structures were searched with the learned potential PET-MAD, which also proposed the steps, and relaxed on r²SCAN+rVV10's forces at the k-point (¼, ¼, ¼). Values in r²SCAN, PBEsol and LDA are each relaxed again in that functional, on its own lattice, and HSE06's are single points on the r²SCAN+rVV10 structures. Energies, gaps and charges are taken on four k-points that include Γ, after a search for lower electronic states, which also tries spin in the main method, and in the others if the gap is narrow. A gap is between the last filled and the first empty level there, a defect's included. The smooth cutoff is centred at 570 eV, or 510 eV in HSE06. The cell's size and c/a are free, and it keeps its hexagonal shape. The cations are in one fixed quasi-random arrangement. Coordinations are Hoppe's effective ones, with their weighted bond lengths. The dopants' and vacancies' sites aren't searched again in the reversed state, so it can differ in energy. Uniform reversal is a climbing elastic band on which the columns of atoms along c are held in step. The atoms are otherwise free. A barrier is its top over the starting state. That top wasn't tested for a second unstable direction, so a lower way may lie beside it. The polarisation is half the charge that a reversal moves along c, by Berry phases. Those phases, and the images' and the reversed state's energies, are at (¼, ¼, ¼). The steepest slope is the field along c at which the band's own path would run downhill throughout. Nothing is relaxed in a field, so it only estimates the intrinsic coercive field. Real films switch by nuclei and moving walls, at lower fields. The free path holds no atoms, and its barrier depends on the cell's size. It was searched with PET-MAD, on which its way between the saddles rests. The other methods have only the saddle that is highest in the main one.", "known_errors": ["The checks against measurements give mean differences, for r²SCAN+rVV10 unless another method is named. Our marks were set beforehand. A value's is in brackets, and changes between compositions or stresses have to be within 50% of their size, with 80% going the right way.", "The polarisation, against the remanent one of AlScN, AlBN, AlYN, AlGdN, GaScN and ZnMgO films: 7% off on 15 values (mark 10%); the changes are 37% off; 6 of 6 go the right way. This met our marks.", "The steepest slope of a uniform reversal's energy against its polarisation, in stress-free cells, against alloy films' coercive fields: 4.0 times as large on 9 values (mark 50%). This missed our marks. In clamped AlScN it's 6 times. Films switch by nuclei and moving walls.", "That slope's relative changes, against those of coercive fields: the changes are 39% off; 12 of 14 go the right way. This met our marks.", "Barriers have no measured values. Other dopants weren't checked, nor the effects of vacancies.", "VASP's r²SCAN+rVV10 differs by 1% on 6 barriers (of 228 meV per formula unit on average).", "In undoped crystals, on 24 barriers (of 409 meV per formula unit on average), the differences from the RPA are 3% for r²SCAN+rVV10, 4% for r²SCAN, 8% for PBEsol, 4% for LDA and 2% for HSE06.", "The free path is searched twice, the second time harder, and the lower sound one is kept. ", "Our DFT code warns that the Berry phases' mesh is coarse, but 2×2×4 k-points changed 7 polarisations by 0.2% at most.", "Another quasi-random arrangement of the dopants changed 12 uniform barriers by 4% on average, and 19 meV per formula unit at most."], "starting_state": {"r²SCAN+rVV10": {"a_A": 3.244, "c_A": 5.21, "c_over_a": 1.606, "mean_u": 0.3828, "least_and_most_buckling_of_a_column_A": [0.24, 0.7], "volume_per_cation_site_A3": 23.74, "by_element": {"Zn": {"coordination": 3.9, "bond_A": 1.962, "bader_charge_e": 1.28}, "Na": {"coordination": 3.5, "bond_A": 2.188, "bader_charge_e": 0.86}, "O": {"coordination": 3.9, "bond_A": 1.966, "bader_charge_e": -1.29}}}, "gap_eV": {"r²SCAN+rVV10": 1.14, "HSE06": 2.46}}, "uniform_reversal": {"by the layered hexagonal structure": {"motion": "Each buckled layer flattens, and buckles the other way.", "barrier_meV_per_formula_unit": {"r²SCAN+rVV10": 82.3, "r²SCAN": 94.1, "PBEsol": 98.3, "LDA": 97.5, "HSE06": 107.7}, "polarisation_uC_per_cm2": {"r²SCAN+rVV10": 81.2, "r²SCAN": 80.7, "PBEsol": 81.4, "LDA": 83.9}, "steepest_slope_as_a_field_there_and_back_MV_per_cm": {"r²SCAN+rVV10": [15.4, 15.8], "r²SCAN": [16.9, 17.3], "PBEsol": [17.4, 18.3], "LDA": [17.7, 18.4]}, "reversed_state's_energy_meV_per_formula_unit": {"r²SCAN+rVV10": 1.2, "r²SCAN": 1.0, "PBEsol": 0.8, "LDA": 1.1}, "r²SCAN+rVV10": {"anions'_mean_travel_against_the_cations_A": 1.231, "effective_charge_of_an_anion_over_that_travel_e": -2.0, "images": {"charge_switched_uC_per_cm2": [0.0, 5.5, 12.8, 23.2, 38.5, 60.9, 93.2, 110.3, 126.7, 140.4, 149.9, 157.0, 162.5], "energy_meV_per_formula_unit": [0.0, 5.5, 21.0, 44.1, 67.6, 81.1, 82.7, 79.7, 66.5, 43.8, 22.2, 6.8, 1.2], "largest_force_left_eV_per_A": 0.04}}, "top": {"r²SCAN+rVV10": {"a_A": 3.424, "c_A": 4.456, "c_over_a": 1.302, "mean_u": 0.5156, "least_and_most_buckling_of_a_column_A": [-0.08, -0.05], "volume_per_cation_site_A3": 22.62, "by_element": {"Zn": {"coordination": 4.3, "bond_A": 2.014, "bader_charge_e": 1.3}, "Na": {"coordination": 4.3, "bond_A": 2.215, "bader_charge_e": 0.85}, "O": {"coordination": 4.3, "bond_A": 2.018, "bader_charge_e": -1.31}}}, "gap_eV": {"r²SCAN+rVV10": 1.25, "HSE06": 2.5}}}}, "lowest_free_path_found": {"search": "PET-MAD relaxed 10 paths, towards 1 reversed state. The one that was kept, by its r²SCAN+rVV10 top, began as the route by the layered hexagonal structure, taken by single columns. It has 20 high summits in PET-MAD, of which r²SCAN+rVV10 refined 1.", "barrier_meV_per_formula_unit": {"r²SCAN+rVV10": 55.2, "r²SCAN": 50.7, "PBEsol": 49.0, "LDA": 55.5, "HSE06": 44.9}, "r²SCAN+rVV10": {"barrier_eV_per_cell": 2.65, "barrier_over_the_lowest_uniform_one": 0.67, "columns_at_the_top": {"under a fifth of the way": 10, "on their way": 2, "over four fifths of the way": 12}}, "top": {"r²SCAN+rVV10": {"a_A": 3.267, "c_A": 5.23, "c_over_a": 1.601, "mean_u": 0.5135, "least_and_most_buckling_of_a_column_A": [-0.69, 0.71], "volume_per_cation_site_A3": 24.17, "by_element": {"Zn": {"coordination": 3.9, "bond_A": 1.959, "bader_charge_e": 1.28}, "Na": {"coordination": 3.5, "bond_A": 2.192, "bader_charge_e": 0.86}, "O": {"coordination": 3.9, "bond_A": 1.963, "bader_charge_e": -1.29}}}, "gap_eV": {"r²SCAN+rVV10": 1.13, "HSE06": 2.47}}}, "changes": {"from": "ZnO, stress-free", "the barrier to uniform reversal by the layered hexagonal structure, in meV per formula unit": {"r²SCAN+rVV10": -25.3, "r²SCAN": -24.7, "PBEsol": -23.4, "LDA": -26.9, "HSE06": -23.5, "methods_agree_on_the_sign": "yes"}, "the barrier on the lowest free path found, in meV per formula unit": {"r²SCAN+rVV10": -11.7, "r²SCAN": -11.2, "PBEsol": -10.8, "LDA": -11.7, "HSE06": -10.8, "methods_agree_on_the_sign": "yes"}, "the polarisation that reverses by the layered hexagonal structure, in μC/cm²": {"r²SCAN+rVV10": -4.2, "r²SCAN": -4.2, "PBEsol": -4.2, "LDA": -4.4, "methods_agree_on_the_sign": "yes"}}, "r²SCAN+rVV10_structure_at_the_top_by_the_layered_hexagonal_structure": {"cell_A": [[10.272, 0.0, 0.0], [0.0, 11.861, 0.0], [0.0, 0.0, 8.913]], "fractional_positions": {"Zn": "0.0036 0.0005 0.9659; 0.1693 0.2498 0.9663; 0.0014 0.1673 0.2158; 0.1640 0.4148 0.2154; 0.9997 0.0011 0.4689; 0.1654 0.2531 0.4683; 0.0019 0.1670 0.7184; 0.1673 0.4168 0.7186; 0.0007 0.4994 0.9650; 0.1670 0.7506 0.9685; 0.9953 0.6658 0.2150; 0.1667 0.9176 0.2233; 0.9989 0.4992 0.4691; 0.1607 0.7479 0.4666; 0.9986 0.6662 0.7193; 0.1687 0.9163 0.7116; 0.3336 0.9994 0.9691; 0.4995 0.2478 0.9652; 0.3315 0.1690 0.2239; 0.5030 0.4106 0.2143; 0.5034 0.2516 0.4686; 0.3342 0.1662 0.7102; 0.5050 0.4157 0.7196; 0.3368 0.4990 0.9664; 0.4999 0.7507 0.9492; 0.3081 0.6515 0.2215; 0.5010 0.9412 0.2256; 0.3367 0.4935 0.4679; 0.5029 0.7439 0.4845; 0.3301 0.6643 0.7115; 0.4996 0.9192 0.7044; 0.6672 0.9979 0.9680; 0.8346 0.2492 0.9648; 0.6706 0.1709 0.2142; 0.8357 0.4151 0.2155; 0.6741 0.0001 0.4644; 0.8342 0.2491 0.4691; 0.6671 0.1652 0.7188; 0.8333 0.4157 0.7184; 0.6684 0.5011 0.9755; 0.8319 0.7502 0.9739; 0.8399 0.9199 0.2138; 0.6702 0.4994 0.4583; 0.8331 0.7512 0.4602; 0.6734 0.6632 0.7182; 0.8360 0.9159 0.7200", "Na": "0.3339 0.0001 0.4667; 0.6558 0.6722 0.2171", "O": "0.0031 0.0030 0.2233; 0.1653 0.2514 0.2231; 0.0012 0.1673 0.4761; 0.1666 0.4200 0.4771; 0.0024 0.0009 0.7273; 0.1678 0.2509 0.7273; 0.0014 0.1676 0.9738; 0.1694 0.4186 0.9728; 0.0010 0.5004 0.2243; 0.1612 0.7505 0.2238; 0.9974 0.6641 0.4780; 0.1540 0.9083 0.4781; 0.0007 0.4992 0.7255; 0.1706 0.7464 0.7269; 0.0009 0.6660 0.9721; 0.1672 0.9145 0.9736; 0.3286 0.0037 0.2152; 0.5018 0.2462 0.2233; 0.3339 0.1821 0.4758; 0.5043 0.4180 0.4787; 0.3385 0.9978 0.7353; 0.5016 0.2493 0.7263; 0.3341 0.1668 0.9751; 0.5006 0.4156 0.9711; 0.3347 0.4909 0.2262; 0.3381 0.6664 0.4516; 0.5176 0.9015 0.4454; 0.3359 0.5029 0.7237; 0.4940 0.7519 0.7220; 0.3402 0.6678 0.9983; 0.5032 0.9089 0.0022; 0.6762 0.0059 0.2224; 0.8365 0.2498 0.2259; 0.6676 0.1651 0.4776; 0.8345 0.4154 0.4764; 0.6628 0.9964 0.7259; 0.8339 0.2486 0.7238; 0.6678 0.1651 0.9712; 0.8354 0.4156 0.9733; 0.6673 0.4890 0.2211; 0.8416 0.7579 0.2232; 0.6667 0.6651 0.4816; 0.8355 0.9165 0.4803; 0.6690 0.4990 0.7291; 0.8347 0.7502 0.7271; 0.6624 0.6690 0.9666; 0.8349 0.9178 0.9696"}}, "run_times": ["one route's r²SCAN+rVV10 relaxations and elastic bands in our DFT code, with starts and steps from PET-MAD (95 atoms): 599 s on 8 vCPUs (AMD EPYC 9755).", "a search for paths with PET-MAD, and its r²SCAN+rVV10 saddles in our DFT code, 2 runs (95 atoms): 2,417 to 3,999 s each on 16 vCPUs (AMD EPYC 9755, Intel Xeon 6975P-C).", "r²SCAN+rVV10 single points in our DFT code, with a search for lower electronic states and Bader charges (95 atoms): 585 s on 8 vCPUs (AMD EPYC 9755).", "the phases, bands and saddle relaxed again in r²SCAN, in our DFT code, with steps from PET-MAD (95 atoms): 470 s on 8 vCPUs (AMD EPYC 9755).", "r²SCAN single points in our DFT code, with a search for lower electronic states (95 atoms): 133 s on 8 vCPUs (AMD EPYC 9755).", "the phases, bands and saddle relaxed again in PBEsol, in our DFT code, with steps from PET-MAD (95 atoms): 335 s on 8 vCPUs (AMD EPYC 9755).", "PBEsol single points in our DFT code, with a search for lower electronic states (95 atoms): 371 s on 8 vCPUs (AMD EPYC 9755).", "the phases, bands and saddle relaxed again in LDA, in our DFT code, with steps from PET-MAD (95 atoms): 382 s on 8 vCPUs (AMD EPYC 9755).", "LDA single points in our DFT code, with a search for lower electronic states (95 atoms): 196 s on 8 vCPUs (AMD EPYC 9755).", "HSE06 single points in our DFT code, with a search for lower electronic states (95 atoms): 39 s on one H100.", "r²SCAN+rVV10 single points in our DFT code, with a search for lower electronic states and Berry phases (95 atoms): 192 s on 8 vCPUs (AMD EPYC 9755).", "r²SCAN single points in our DFT code, with a search for lower electronic states and Berry phases (95 atoms): 183 s on 8 vCPUs (AMD EPYC 9755).", "PBEsol single points in our DFT code, with a search for lower electronic states and Berry phases (95 atoms): 134 s on 8 vCPUs (AMD EPYC 9755).", "LDA single points in our DFT code, with a search for lower electronic states and Berry phases (95 atoms): 128 s on 8 vCPUs (AMD EPYC 9755)."]}